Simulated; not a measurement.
{"formula": "SrCrO3", "space_group": "P2_1/m", "property": "band gap and magnetic moments under pressure", "method": {"name": "r²SCAN+U (U = 1 eV on Cr), from cells of slightly less and more volume with the shape and atoms relaxed, at 0 K", "program": "dft", "known_error": "In our tests of r²SCAN on nine mostly stiff crystals without moments, the gap's dE/d ln V was on average 1.0 eV from the measured one and its dE/dP 7 meV per GPa, though a soft crystal's error per GPa can be many times that, and those tests say nothing of a magnet's slopes."}, "notes": ["The remaining notes are on the crystal's structure and ground state.", "r²SCAN+U can choose the wrong magnetic order, or give one to a crystal that really has none.", "With a U, an order of the d orbitals can distort a crystal far more than it really does."], "caution": "Some of these results are doubtful; see the notes after them.", "values": {"gap_slope_with_pressure_meV_per_GPa": 2.5, "gap_slope_with_log_volume_eV": -0.4, "least_direct_gap_slope_with_log_volume_eV": -0.4, "log_moment_slope_with_log_volume": 0.5, "hydrostatic_bulk_modulus_GPa": 159}, "measured": ["Measured on SrCrO3 (perovskite, Pm-3m): bulk modulus 178 GPa (298 K, high-pressure x-ray diffraction)."], "structure": {"cell": {"a": 5.43, "b": 13.416, "c": 5.435, "beta": 119.17}, "sites": [["Sr", "2e", 0.0028, 0.25, 0.9825], ["Sr", "4f", 0.3352, 0.0944, 0.6593], ["Cr", "2a", 0, 0, 0], ["Cr", "4f", 0.3335, 0.6553, 0.6802], ["O", "2e", 0.514, 0.25, 0.0087], ["O", "2e", 0.5188, 0.25, 0.4773], ["O", "2e", 0.974, 0.25, 0.4734], ["O", "4f", 0.159, 0.5811, 0.3274], ["O", "4f", 0.1599, 0.5806, 0.8346], ["O", "4f", 0.3402, 0.0817, 0.167]], "relaxed_in": "r²SCAN+U (U = 1 eV on Cr)", "starting_structure": "a calculated one from the Materials Project"}, "ground_state": {"method": "r²SCAN+U", "program": "dft", "energy_above_hull_meV_per_atom": 36, "band_gap_eV": 0.33, "magnetic_order": "antiferromagnetic"}, "notes_on_the_results": {"notes": ["With 1% less and more volume (steps of 0.01 in ln V), and the shape and atoms relaxed, in the same magnetic order, the pressure changes by +1.63 and −1.56 GPa, which is a bulk modulus of 159 GPa. Each 1% of volume changes a by 0.34%, b by 0.30% and c by 0.35%, and the angles too.", "The r²SCAN+U gap changes by +4 meV when squeezed and by −4 meV when stretched, so dE/d ln V is −0.40 eV and dE/dP is 2.5 meV per GPa.", "The gap stays direct, so the least direct gap has nearly the same slope.", "The integral of the spin density's size, which is 0.43 μB per atom, changes by −0.50% when squeezed and by +0.51% when stretched, so d ln m/d ln V is 0.50.", "A slope of under 1 eV in the volume is within the method's error, so even its sign is unsure.", "The remaining notes are on the crystal's structure and ground state.", "The crystal's relaxation began in space group P6_3/mmc with 30 atoms in the primitive cell, and didn't keep that symmetry.", "In our tests on oxides of tetravalent or pentavalent Cr, so narrow a gap in r²SCAN with a U was typically a quarter of HSE06's. So it may be several times too narrow, though the only one that we could set against measurement was too wide."]}, "run_times": {"this_property": ["r²SCAN+U relaxation in a fixed cell, 7 runs (60 atoms, 60 k-points, spin-polarised): from 78 s (1 step) to 5.1 min (6 steps) on 16 vCPUs, summing to 19 min.", "r²SCAN+U single point with band energies, 3 runs (60 atoms, 60 k-points, bands at 38 k-points, spin-polarised): 89 s to 2.3 min each on 16 vCPUs (Intel Xeon), summing to 5.7 min.", "Together these used 6.6 vCPU-hours."]}}